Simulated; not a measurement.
{"formula": "NdScO3", "space_group": "Pnma", "property": "the elastic constants, and the bulk, shear and Young's moduli", "method": {"name": "small strains, starting from the crystal as relaxed in revPBE", "program": "our DFT code", "run_in": "revPBE", "as_run": ["Our DFT code strained the relaxed crystal, in revPBE."], "in_general": "The cell is strained slightly along each independent direction, its atoms are relaxed, and the elastic constants are read from the stresses, in the ground state's own method and magnetic order. The moduli are Hill's means for a dense polycrystal at 0 K. They say how a perfect crystal gives at first, and nothing of when it yields or breaks. Our DFT code, VASP or ABINIT gives the forces and stresses, and our own scripts fit the constants to them. Outside our DFT code they also relax the atoms, and they correct VASP's stress for its cutoff.", "caveats": ["Our PAW files hold the 4f electrons of Nd in the core, as those of a trivalent ion, so its 4f moments and levels are left out unless a method treats that shell by name."]}, "notes": ["Our DFT code strained the relaxed crystal, in revPBE."], "values": {"bulk_modulus_in_GPa": 149, "shear_modulus_in_GPa": 78, "Young's_modulus_in_GPa": 198}, "structure": {"cell": {"a": 5.866, "b": 8.144, "c": 5.638}, "sites": [["Nd", "4c", 0.0556, 0.25, 0.4834], ["Sc", "4a", 0, 0, 0], ["O", "4c", 0.4577, 0.25, 0.6111], ["O", "8d", 0.2001, 0.559, 0.6996]], "relaxed_in": "revPBE", "starting_structure": "a measured one from the Crystallography Open Database"}, "notes_on_the_results": {"notes": ["Elastic constants in GPa (atoms relaxed under strains of about 1%, x along a and y in the plane of a and b): C₁₁ = 260, C₁₂ = 101, C₁₃ = 108, C₂₂ = 216, C₂₃ = 97.3, C₃₃ = 263, C₄₄ = 79.5, C₅₅ = 72.6, C₆₆ = 94.4.", "A polycrystal, by Hill's mean: bulk modulus 149 GPa, shear modulus 77.5 GPa, Young's modulus 198 GPa, Poisson's ratio 0.28."]}, "run_times": {"this_calculation": ["Our DFT code, revPBE relaxation in a fixed cell for the elastic constants, 7 runs (20 atoms, 72 k-points): from 10 s to 34 s (both of those: 5 steps) on 16 vCPUs, summing to 2.1 min."]}}